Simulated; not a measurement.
{"material": "P2₁3 CoSi(110) on P4/mbm Nb₃B₂(100)", "family": "joints between two conductors", "design": {"substrate": "Nb3B2", "film": "CoSi", "fit": 1}, "method": "One abrupt interface between two stoichiometric slabs in vacuum, at 0 K, with the film strained to the substrate. Indices are on the axes of each space group's standard setting. Each crystal was relaxed beforehand in r²SCAN+rVV10 in VASP. The learned potential PET-MAD ranked its faces and endings, and with D3 chose the arrangement, and but for magnetic metals and some other magnets set the film's thinning and inner displacements and each slab's far face, which DFT holds as they are. r²SCAN+rVV10 in our DFT code (PAW, 480 eV, dipole correction) relaxed up to 6 Å on each side of the interface, and the same atoms of each slab alone, for up to three pairs of endings. The values are those of the pair with the highest work of separation less the cost of its two cuts, which is the potential's less what the bare slabs gain in DFT.", "check_against_measurements": {"summary": "The works were compared with published values for 30 pairs. The 6 pairs of solid elements, whose values rest on estimated surface energies, were 0.27 J/m² off (root mean square), but the 24 of a metal on a carbide, nitride or boride, mostly measured as liquid drops and then raised by 28% (the median by which the solid metals' calculated surface energies exceed their liquids' measured surface tensions), were 1.3 J/m² too high on average, and their differences hardly beat predicting none (1.15 against 1.26 J/m²). The work functions of 41 faces, nearly all of elements, were 0.31 eV off, and 0.11 eV too low on average. Works between other compounds, and the distance, are unchecked. About a fifth of the library was added after this comparison: most of its magnets, ordered alloys and semimetals, every crystal of over 24 atoms, and those with Pr, Nd or a noble gas.", "properties": {"work of separation": {"bar": "missed, with an error in a change of 1.18 J/m², against a bar of 0.45 and 1.44 for predicting no change", "least_change_taken_as_resolved": "1.45 J/m²"}, "contact potential": {"bar": "missed, with an error in a change of 0.41 eV, against a bar of 0.30 and 0.82 for predicting no change", "least_change_taken_as_resolved": "0.45 eV"}}}, "warnings": ["Nothing tests how far the two crystals would react in time, or whether this interface could be grown. Other faces, endings or oxygen contents can give very different values."], "substrate": {"formula": "Nb3B2", "space_group": "P4/mbm", "lattice_lengths_A": [6.195, 6.195, 3.289], "face": "(100)", "cells_in_the_ending": 1, "outer_planes_before_relaxing": "Nb, B at 0.7 Å, Nb at 1.1 Å, Nb at 2.0 Å", "on_the_relaxed_bare_face": "each element's outermost atom lies at a depth of 0.0 Å for Nb and 0.8 Å for B", "bare_work_function_eV": 3.47}, "film": {"formula": "CoSi", "space_group": "P2_13", "lattice_lengths_A": [4.376, 4.376, 4.376], "face": "(110)", "cells_in_the_ending": 1, "outer_planes_before_relaxing": "Si, CoSi at 0.6 Å, Co₂ at 1.4 Å, CoSi at 2.1 Å", "on_the_relaxed_bare_face": "each element's outermost atom lies at a depth of 0.0 Å for Si and 0.6 Å for Co", "note": "The lattice lengths are the unstrained crystal's, and the bare levels the strained film's.", "bare_work_function_eV": 5.11}, "fit": "3 cells of CoSi(110) on 4 of Nb₃B₂(100), with [1-10] along [010], in 81.5 Å² and 176 atoms; the film is strained by +0.2% and +0.1% in the plane and +0.1% along its normal", "values": {"work_of_separation_J_per_m2": 5.0, "shortest_distance_across_A": 2.0, "contact_potential_eV": 1.64}, "standard_errors": {}, "definitions": {"work_of_separation_J_per_m2": "The energy to part the interface into two relaxed slabs, with the film still strained.", "shortest_distance_across_A": "The shortest distance between an atom of the substrate and one of the film.", "contact_potential_eV": "The film's work function less the substrate's, on the bare faces that join."}, "search": ["the learned potential PET-MAD, with D3's dispersion, relaxed 48 placings of 3 pairs of endings, and has a work of separation of 5.34 J/m² for this one", "Nb₃B₂ ends, before relaxing and in one cell of its face, in Nb, B at 0.7 Å, Nb at 1.1 Å, Nb at 2.0 Å", "CoSi ends, before relaxing and in one cell of its face, in Si, CoSi at 0.6 Å, Co₂ at 1.4 Å, CoSi at 2.1 Å", "CoSi is chiral, and the search may have laid it in either hand"], "other_endings": ["in the same DFT with Nb₃B₂ ending in Nb, B at 0.5 Å, Nb at 1.1 Å, B at 1.8 Å, which ranks 0.22 J/m² behind: contact potential +1.15 eV and work of separation 4.45 J/m², with a bare work function of 3.96 eV for Nb₃B₂ and Si–B nearest across (its joined cell's furthest atom, of Si, moved 1.16 Å)", "in the same DFT with Nb₃B₂ ending in B, Nb at 0.5 Å, Nb at 1.3 Å, B at 1.8 Å, which ranks 0.82 J/m² behind: contact potential +0.58 eV and work of separation 4.20 J/m², with a bare work function of 4.52 eV for Nb₃B₂ and Si–B nearest across (its joined cell's furthest atom, of B, moved 0.42 Å)"], "bonding": "shortest distance across 2.00 Å (Co–B, the film's atom first); contacts within 1.17 times their covalent radii and 0.7 Å of both atoms' shortest: Co–B 4.9 per nm² at 2.00–2.19 Å, Si–B 4.9 per nm² at 2.04–2.19 Å, Co–Nb 16.0 per nm² at 2.36–3.23 Å, Si–Nb 22.1 per nm² at 2.52–3.02 Å", "structure": {"cell_A": [[0.0, 6.195, 0.0], [-13.156, 0.0, 0.0], [0.0, 0.0, 38.4]], "symbols": "B Nb Nb B Nb B Nb Nb B Nb B Nb Nb B Nb B Nb Nb B Nb B Nb Nb B Nb B Nb Nb B Nb B Nb Nb B Nb B Nb Nb B Nb B Nb Nb B Nb B Nb Nb B Nb B Nb Nb B Nb B Nb Nb B Nb B Nb Nb B Nb B Nb Nb B Nb B Nb Nb B Nb B Nb Nb B Nb Si Co Si Co Co Co Si Si Si Co Si Co Co Co Si Si Si Co Si Co Co Co Si Si Si Co Si Co Co Co Si Si Si Co Si Co Co Co Si Si Si Co Si Co Co Co Si Si Si Co Si Co Co Co Si Si Si Co Si Co Co Co Si Si Si Co Si Co Co Co Si Si Si Co Si Co Co Co Si Si Si Co Si Co Co Co Si Si Si Co Si Co Co Co Si Si", "substrate_atoms": 80, "positions_from_the_learned_potential_A": [[-9.87, 2.5, 7.16], [-8.23, 4.11, 7.4], [-8.22, 1.06, 8.16], [-9.87, 5.5, 8.69], [-9.87, 3.09, 9.36], [-9.87, 0.64, 9.94], [-8.22, 5.1, 10.44], [-8.22, 1.97, 11.3], [-9.87, 3.76, 11.78], [-9.87, 0.0, 12.4], [-9.87, 2.44, 13.06], [-8.22, 4.2, 13.51], [-8.22, 1.11, 14.41], [-9.87, 5.55, 14.84], [-9.87, 3.1, 15.48], [-9.87, 0.66, 16.18], [-8.22, 5.12, 16.57], [-8.22, 1.98, 17.45], [-9.9, 3.81, 17.76], [-9.98, 6.14, 18.78], [-6.58, 2.5, 7.16], [-4.94, 4.11, 7.4], [-4.94, 1.06, 8.16], [-6.58, 5.5, 8.69], [-6.58, 3.09, 9.36], [-6.58, 0.64, 9.94], [-4.93, 5.1, 10.44], [-4.93, 1.97, 11.3], [-6.58, 3.76, 11.78], [-6.58, 0.0, 12.4], [-6.58, 2.44, 13.06], [-4.93, 4.2, 13.52], [-4.93, 1.1, 14.41], [-6.57, 5.54, 14.85], [-6.56, 3.09, 15.52], [-6.56, 0.66, 16.21], [-4.91, 5.09, 16.58], [-4.93, 1.98, 17.55], [-6.56, 3.81, 17.83], [-6.51, 6.05, 18.68], [-3.29, 2.5, 7.16], [-1.65, 4.11, 7.4], [-1.65, 1.06, 8.16], [-3.29, 5.5, 8.69], [-3.29, 3.09, 9.36], [-3.29, 0.64, 9.94], [-1.64, 5.1, 10.44], [-1.64, 1.97, 11.3], [-3.29, 3.76, 11.78], [-3.29, 0.0, 12.4], [-3.29, 2.44, 13.06], [-1.65, 4.2, 13.51], [-1.65, 1.11, 14.39], [-3.29, 5.54, 14.83], [-3.3, 3.07, 15.52], [-3.29, 0.66, 16.17], [-1.64, 5.08, 16.52], [-1.63, 1.96, 17.47], [-3.19, 3.77, 17.83], [-3.17, 6.12, 18.61], [-0.01, 2.5, 7.16], [-11.51, 4.11, 7.4], [-11.51, 1.06, 8.16], [-0.0, 5.5, 8.69], [-13.16, 3.09, 9.36], [-0.0, 0.64, 9.94], [-11.51, 5.1, 10.44], [-11.51, 1.97, 11.3], [-13.16, 3.76, 11.78], [0.0, 0.0, 12.4], [0.0, 2.44, 13.06], [-11.51, 4.2, 13.51], [-11.51, 1.11, 14.39], [-0.0, 5.55, 14.82], [-0.01, 3.08, 15.48], [-0.01, 0.65, 16.15], [-11.54, 5.11, 16.56], [-11.53, 1.98, 17.42], [-0.1, 3.8, 17.78], [-0.07, 6.11, 18.59], [-10.81, 5.78, 31.24], [-8.64, 0.12, 30.66], [-9.9, 2.0, 30.68], [-12.05, 2.49, 30.03], [-9.91, 4.13, 29.85], [-10.81, 0.34, 29.1], [-12.14, 4.64, 29.35], [-8.56, 1.0, 28.59], [-10.76, 2.58, 28.23], [-8.62, 3.22, 27.64], [-9.94, 5.06, 27.66], [-12.07, 5.65, 26.99], [-9.88, 1.01, 26.74], [-10.81, 3.45, 26.1], [-12.13, 1.59, 26.11], [-8.57, 4.11, 25.54], [-10.76, 5.65, 25.15], [-8.61, 0.1, 24.62], [-9.95, 1.97, 24.57], [-12.11, 2.58, 23.92], [-9.89, 4.09, 23.7], [-10.88, 0.34, 23.13], [-12.17, 4.71, 23.02], [-8.51, 0.96, 22.58], [-10.8, 2.62, 22.08], [-8.61, 3.15, 21.59], [-9.96, 4.97, 21.45], [-12.02, 5.72, 20.92], [-9.92, 0.96, 20.99], [-10.03, 2.87, 19.54], [-11.99, 1.67, 20.04], [-8.31, 4.19, 19.11], [-2.04, 5.78, 31.24], [-13.02, 0.12, 30.66], [-1.13, 2.0, 30.68], [-3.28, 2.49, 30.03], [-1.14, 4.13, 29.85], [-2.04, 0.34, 29.1], [-3.37, 4.64, 29.35], [-12.95, 1.0, 28.59], [-1.99, 2.58, 28.23], [-13.01, 3.22, 27.64], [-1.17, 5.06, 27.66], [-3.3, 5.65, 26.99], [-1.11, 1.01, 26.74], [-2.04, 3.45, 26.1], [-3.36, 1.59, 26.11], [-12.95, 4.11, 25.54], [-1.99, 5.65, 25.15], [-13.03, 0.13, 24.59], [-1.18, 1.99, 24.54], [-3.3, 2.57, 23.91], [-1.12, 4.12, 23.67], [-2.02, 0.37, 23.01], [-3.35, 4.7, 23.04], [-12.99, 1.05, 22.44], [-2.02, 2.68, 21.98], [-13.01, 3.29, 21.43], [-1.12, 5.19, 21.27], [-3.31, 5.61, 20.92], [-1.16, 1.17, 20.54], [-1.65, 3.99, 19.28], [-3.18, 2.17, 19.8], [-11.89, 4.07, 19.29], [-6.43, 5.78, 31.24], [-4.25, 0.12, 30.66], [-5.51, 2.0, 30.68], [-7.66, 2.49, 30.03], [-5.52, 4.13, 29.85], [-6.43, 0.34, 29.1], [-7.75, 4.64, 29.35], [-4.18, 1.0, 28.59], [-6.37, 2.58, 28.23], [-4.24, 3.22, 27.64], [-5.55, 5.06, 27.66], [-7.69, 5.65, 26.99], [-5.5, 1.01, 26.74], [-6.43, 3.45, 26.1], [-7.74, 1.59, 26.11], [-4.18, 4.11, 25.54], [-6.38, 5.65, 25.15], [-4.23, 0.12, 24.56], [-5.53, 1.98, 24.56], [-7.67, 2.56, 23.95], [-5.49, 4.11, 23.68], [-6.38, 0.34, 23.02], [-7.73, 4.68, 23.05], [-4.14, 1.02, 22.41], [-6.35, 2.52, 22.07], [-4.27, 3.29, 21.48], [-5.59, 5.16, 21.35], [-7.79, 5.6, 20.91], [-5.28, 1.12, 20.5], [-6.49, 3.32, 19.94], [-7.98, 1.55, 20.02], [-4.6, 4.16, 19.25]], "relaxed_positions_A": [[-9.87, 2.5, 7.16], [-8.23, 4.11, 7.4], [-8.22, 1.06, 8.16], [-9.87, 5.5, 8.69], [-9.87, 3.09, 9.36], [-9.87, 0.64, 9.94], [-8.22, 5.1, 10.44], [-8.22, 1.97, 11.3], [-9.87, 3.76, 11.78], [-9.87, 0.0, 12.4], [-9.87, 2.44, 13.06], [-8.22, 4.2, 13.52], [-8.22, 1.1, 14.4], [-9.87, 5.54, 14.86], [-9.87, 3.09, 15.49], [-9.86, 0.67, 16.2], [-8.22, 5.13, 16.59], [-8.2, 1.99, 17.46], [-9.9, 3.82, 17.78], [-9.97, 6.17, 18.78], [-6.58, 2.5, 7.16], [-4.94, 4.11, 7.4], [-4.94, 1.06, 8.16], [-6.58, 5.5, 8.69], [-6.58, 3.09, 9.36], [-6.58, 0.64, 9.94], [-4.93, 5.1, 10.44], [-4.93, 1.97, 11.3], [-6.58, 3.76, 11.78], [-6.58, 0.0, 12.4], [-6.58, 2.44, 13.06], [-4.93, 4.2, 13.52], [-4.93, 1.09, 14.41], [-6.57, 5.54, 14.86], [-6.56, 3.08, 15.51], [-6.56, 0.66, 16.22], [-4.91, 5.1, 16.6], [-4.91, 1.97, 17.55], [-6.56, 3.81, 17.85], [-6.51, 6.11, 18.71], [-3.29, 2.5, 7.16], [-1.65, 4.11, 7.4], [-1.65, 1.06, 8.16], [-3.29, 5.5, 8.69], [-3.29, 3.09, 9.36], [-3.29, 0.64, 9.94], [-1.64, 5.1, 10.44], [-1.64, 1.97, 11.3], [-3.29, 3.76, 11.78], [-3.29, 0.0, 12.4], [-3.29, 2.44, 13.06], [-1.65, 4.19, 13.51], [-1.65, 1.09, 14.39], [-3.29, 5.53, 14.84], [-3.29, 3.06, 15.52], [-3.28, 0.65, 16.19], [-1.64, 5.07, 16.55], [-1.63, 1.94, 17.5], [-3.21, 3.76, 17.84], [-3.15, 6.09, 18.63], [-0.01, 2.5, 7.16], [-11.51, 4.11, 7.4], [-11.51, 1.06, 8.16], [-0.0, 5.5, 8.69], [-13.16, 3.09, 9.36], [-0.0, 0.64, 9.94], [-11.51, 5.1, 10.44], [-11.51, 1.97, 11.3], [-13.16, 3.76, 11.78], [0.0, 0.0, 12.4], [0.0, 2.44, 13.06], [-11.51, 4.2, 13.51], [-11.51, 1.1, 14.38], [-0.0, 5.53, 14.83], [-0.01, 3.07, 15.49], [-0.01, 0.65, 16.18], [-11.53, 5.12, 16.58], [-11.53, 1.98, 17.43], [-0.08, 3.8, 17.81], [-0.07, 6.1, 18.62], [-10.84, 5.81, 31.3], [-8.67, 0.15, 30.73], [-9.93, 2.03, 30.75], [-12.08, 2.52, 30.09], [-9.93, 4.16, 29.92], [-10.84, 0.37, 29.17], [-12.17, 4.67, 29.42], [-8.59, 1.03, 28.66], [-10.79, 2.61, 28.3], [-8.65, 3.25, 27.71], [-9.96, 5.09, 27.73], [-12.1, 5.68, 27.06], [-9.91, 1.04, 26.81], [-10.84, 3.48, 26.17], [-12.16, 1.62, 26.18], [-8.6, 4.14, 25.61], [-10.79, 5.68, 25.22], [-8.64, 0.12, 24.67], [-9.97, 2.0, 24.63], [-12.14, 2.6, 24.0], [-9.92, 4.12, 23.75], [-10.9, 0.37, 23.17], [-12.19, 4.72, 23.07], [-8.53, 0.98, 22.63], [-10.85, 2.66, 22.13], [-8.64, 3.17, 21.62], [-9.96, 5.02, 21.53], [-12.01, 5.75, 20.95], [-9.96, 1.01, 21.04], [-10.01, 2.88, 19.55], [-12.02, 1.71, 20.06], [-8.29, 4.22, 19.13], [-2.07, 5.81, 31.3], [-13.05, 0.15, 30.73], [-1.15, 2.03, 30.75], [-3.31, 2.52, 30.09], [-1.16, 4.16, 29.92], [-2.07, 0.37, 29.17], [-3.4, 4.67, 29.42], [-12.98, 1.03, 28.66], [-2.02, 2.61, 28.3], [-13.04, 3.25, 27.71], [-1.19, 5.09, 27.73], [-3.33, 5.68, 27.06], [-1.14, 1.04, 26.81], [-2.07, 3.48, 26.17], [-3.39, 1.62, 26.18], [-12.98, 4.14, 25.61], [-2.02, 5.68, 25.22], [-13.06, 0.15, 24.63], [-1.21, 2.02, 24.6], [-3.33, 2.6, 23.96], [-1.15, 4.16, 23.7], [-2.04, 0.4, 23.03], [-3.38, 4.73, 23.08], [-13.0, 1.08, 22.49], [-2.03, 2.71, 22.04], [-13.03, 3.32, 21.44], [-1.14, 5.22, 21.3], [-3.32, 5.65, 20.94], [-1.15, 1.21, 20.61], [-1.67, 3.97, 19.3], [-3.18, 2.14, 19.85], [-11.86, 4.09, 19.3], [-6.46, 5.81, 31.3], [-4.28, 0.15, 30.73], [-5.54, 2.03, 30.75], [-7.69, 2.52, 30.09], [-5.55, 4.16, 29.92], [-6.46, 0.37, 29.17], [-7.78, 4.67, 29.42], [-4.21, 1.03, 28.66], [-6.4, 2.61, 28.3], [-4.27, 3.25, 27.71], [-5.58, 5.09, 27.73], [-7.72, 5.68, 27.06], [-5.53, 1.04, 26.81], [-6.46, 3.48, 26.17], [-7.77, 1.62, 26.18], [-4.21, 4.14, 25.61], [-6.4, 5.68, 25.22], [-4.25, 0.14, 24.62], [-5.55, 2.02, 24.61], [-7.7, 2.59, 24.0], [-5.51, 4.14, 23.72], [-6.39, 0.38, 23.06], [-7.75, 4.7, 23.11], [-4.16, 1.05, 22.48], [-6.36, 2.56, 22.11], [-4.27, 3.31, 21.47], [-5.61, 5.17, 21.4], [-7.81, 5.64, 20.94], [-5.28, 1.11, 20.56], [-6.5, 3.28, 19.93], [-8.03, 1.56, 20.06], [-4.63, 4.14, 19.25]], "largest_force_eV_per_A": 0.021}, "run_times": ["structure search with the learned potential PET-MAD and D3 (176 atoms): 328 s on 16 vCPUs (Intel Xeon).", "r²SCAN+rVV10 relaxation of a slab in our DFT code, 7 runs (80 to 176 atoms): 51 to 982 s each on 16 vCPUs (AMD EPYC).", "r²SCAN+rVV10 single point of a slab in our DFT code, 3 runs (176 atoms): 322 to 636 s each on 60 vCPUs (AMD EPYC, Intel Xeon).", "r²SCAN+rVV10 single point of a slab in our DFT code, 4 runs (80 to 96 atoms): 37 to 196 s each on 16 vCPUs (AMD EPYC, Intel Xeon)."]}